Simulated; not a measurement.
{"property": "migration barrier of a dopant or an impurity", "host": "AlAs", "host_structure": "zinc-blende", "guest": "Au", "defect": "interstitial Au", "charge": -1, "unpaired_electrons": 0, "choice_of_charge": "A rough first look in r²SCAN tried the charges +3, +1, 0 and −1, and set aside +3, for which it had no lowest form that held its carriers. This one was taken as the lowest of the rest over part of the gap. It needn't be the stable one at a given Fermi level.", "definition": "The highest point of the lowest path that was found on which the guest can travel without end in at least one direction, counted from the defect's lowest form (a form is a relaxed local minimum), at a fixed charge and spin. As for diffusion in equilibrium, the path needn't pass through that form, though a guest that starts there has to get out of it first. The guest may take a host atom's site while that atom stays beside it (within 3.3 Å for the lowest form, unless the path has a lower one, and about 4.7 Å on the way, or 0.3 Å more in the larger cell). It leaves out the energy to form the defect, and any trapping at others.", "method": "Plane-wave PAW DFT in our DFT code, on the host's r²SCAN lattice, with the supercell fixed and all atoms free. Forms were relaxed from many starts and joined by climbing-image elastic bands, in r²SCAN at 420 eV, in 64 sites with 2×2×2 k-points. The search then went on from its low forms and hops in 216 sites with one mean-value k-point. In all it took 90 relaxations and 48 bands in r²SCAN. r²SCAN's barrier is from single points on the deciding structures, at 520 eV with 2×2×2 k-points. HSE06's adds to each of those the change from r²SCAN to HSE06 in the 64-site cell, where both relaxed the forms and the bands. HSE06 had no search of its own. The barrier has no spin polarisation. Single points at 420 eV, with the searches' k-points, then tested the lowest form and the highest saddle against r²SCAN's triplet and, if that lay under 2.5 eV above, against a start with opposite spins. Warnings about magnetism can come from those. A charged cell has a uniform background, and no correction, which would nearly cancel in a barrier. There is no zero-point, thermal, spin–orbit or added dispersion term.", "known_errors": "Against measured barriers of interstitials, r²SCAN missed 13 in covalent semiconductors, mostly silicon, by 0.11 eV on average (at worst 0.75 too low); 5 of H, Li and He in TiO₂, SnO₂ and In₂O₃ by 0.42 eV on average (at worst 1.15 too low); and 10 loosely measured ones, most in nitrides, by 0.43 eV on average (at worst 1.15 too low). HSE06 did about as well. None was of a halogen or in HfO₂, ZrO₂ or Al₂O₃, and a measured barrier can include trapping or be along a harder direction. The search can miss a lower form or path. A second one, with other random starts and twice the effort, moved 3 of 97 barriers by over 0.1 eV. VASP, on the same structures, came within 0.02 eV of 18 r²SCAN barriers of closed-shell defects in hosts with a gap, on average, and 0.11 at worst.", "migration_barrier_eV": {"r2SCAN": 0.79, "HSE06": 0.79}, "r2SCAN_barrier_is_for_travel": "in all three dimensions", "directions": {"about": "These are r²SCAN's as relaxed, and those by extent count from form A. Directions and planes are in the conventional cell, and stand for their equivalents, which together may span more dimensions than one path does. All but the lowest had a lighter search, and so are upper bounds.", "r2SCAN_barriers_by_extent_of_travel_eV": {"in all three dimensions": 0.81}}, "path": {"about": "Structures and energies here are r²SCAN's as relaxed, before the final single points, and energies count from form A. A letter stands for all of a form's copies by symmetry, and a hop may be taken either way. Up to five of the lowest forms are listed, with those on the path. Other atoms than those named may lie well off their sites.", "forms": {"A": {"r2SCAN_energy_eV": 0.0, "is": "Au between the sites. Nearest to the guest are 4 Al at 2.48 to 2.50 Å and 6 As at 2.95 to 3.01 Å."}, "B": {"r2SCAN_energy_eV": 0.36, "is": "Au between the sites, with a displaced Al atom 2.5 Å from it. Nearest to the guest are 2 As at 2.40 to 2.45 Å and 1 Al at 2.46 Å."}, "C": {"r2SCAN_energy_eV": 0.46, "is": "Au 0.9 Å from a site of Al, with a displaced Al atom 2.4 Å from it. Nearest to the guest are 3 As at 2.42 to 2.65 Å and 1 Al at 2.43 Å."}, "D": {"r2SCAN_energy_eV": 0.69, "is": "Au between the sites. Nearest to the guest are 3 Al at 2.61 to 2.62 Å, 4 As at 2.75 Å and 3 Al at 2.90 to 2.91 Å."}}, "hops": [{"hop": 1, "between": ["A", "D"], "largest_moves": "Au by 2.5 Å", "r2SCAN_energies_along_it_eV": [0.0, 0.02, 0.24, 0.6, 0.81, 0.73, 0.74], "is_the_highest": true}], "a_sequence_of_hops_that_repeats": [1, 1], "at_the_highest_saddle": "Nearest to the guest are 3 Al at 2.47 to 2.48 Å, 3 As at 2.68 to 2.71 Å and 1 As at 3.01 Å."}, "r2SCAN_as_relaxed_by_sites_in_the_supercell_eV": {"64": 0.88, "216": 0.81, "64, for the larger cell's form and saddle": 0.88}, "structures": {"about": "The cells are the host's r²SCAN ones. The atoms are those within 4.5 Å of the guest, in Å from it, as r²SCAN relaxed them. The saddle needn't lie beside the lowest form.", "space_group": "F-43m (216)", "conventional_cell_ang": [[5.678, 0.0, 0.0], [0.0, 5.678, 0.0], [0.0, 0.0, 5.678]], "supercell_ang": [[0.0, 0.0, 17.034], [17.034, 0.0, 0.0], [0.0, 17.034, 0.0]], "lowest_form": ["Au 0.00 0.00 0.00", "Al -1.41 1.47 1.41", "Al -1.41 -1.42 -1.48", "Al 1.48 -1.42 1.41", "Al 1.44 1.43 -1.45", "As 0.03 0.02 2.95", "As -2.95 0.02 -0.04", "As 0.04 -2.96 -0.04", "As 0.02 3.00 -0.03", "As 3.01 0.01 -0.03", "As 0.03 0.01 -3.01"], "highest_saddle": ["Au 0.00 0.00 0.00", "Al 0.39 2.41 -0.39", "Al 0.40 -0.38 2.42", "Al -2.42 -0.38 -0.40", "As -1.21 -2.07 1.21", "As 2.08 1.22 1.23", "As -1.23 1.22 -2.09", "As 1.74 -1.73 -1.74", "Al 3.24 -0.30 -0.31", "Al 0.30 -0.30 -3.24", "Al 0.31 -3.24 -0.32", "As -1.02 1.03 3.86", "As -3.86 1.03 1.02", "As -1.02 3.87 1.02", "Al -2.44 2.44 2.43"]}, "warnings_in_any_run_including_those_set_aside": {"cutoff_below_recommended": "The cutoff of 420 eV is below the recommended 500 eV.", "lost_moment": "An atom or the cell lost its initial magnetic moment.", "neb_end_point": "The last end point has a residual force of 0.0716 eV/Å, so the barrier from this end point is underestimated.", "barrier_in_doubt": "The path is highest at an end point, so it has no barrier, to the accuracy of force_tolerance."}, "run_times": ["a first look at one charge, with several r²SCAN relaxations side by side, in our DFT code (65 atoms): 938 s on 16 vCPUs (AMD EPYC).", "a stretch of the search, which is many r²SCAN relaxations and elastic bands, in our DFT code, 4 runs (65 to 217 atoms): 3,586 to 6,843 s each on 16 vCPUs (AMD EPYC).", "r²SCAN single point, in our DFT code, 2 runs (65 atoms): 52 to 55 s each on 16 vCPUs (AMD EPYC).", "r²SCAN single point, at the higher cutoff and on the finer mesh, in our DFT code, 3 runs (217 atoms): 228 to 354 s each on 16 vCPUs (AMD EPYC).", "relaxations in r²SCAN and then in HSE06, in our DFT code (65 atoms): 205 s on 16 vCPUs (AMD EPYC).", "elastic bands in r²SCAN and then in HSE06, with their ends' relaxations, in our DFT code, 2 runs (65 atoms): 1,020 to 1,163 s each on 16 vCPUs (AMD EPYC).", "HSE06 single point, in our DFT code (65 atoms): 176 s on 16 vCPUs (AMD EPYC).", "r²SCAN single points that test a closed shell against spin-polarised states, in our DFT code (217 atoms): 868 s on 16 vCPUs (AMD EPYC).", "r²SCAN and HSE06 single points that test a closed shell against spin-polarised states, in our DFT code, 2 runs (65 atoms): 1,209 to 1,315 s each on 16 vCPUs (AMD EPYC)."]}